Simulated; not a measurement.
{"formula": "TiS2", "space_group": "P-3m1", "property": "Seebeck coefficient against doping and temperature", "of": {"carriers": "holes"}, "method": {"name": "Boltzmann equation at a constant relaxation time, on HSE06's bands with spin–orbit coupling, as our own script fitted them to its levels and r²SCAN's", "program": "The DFT code and BoltzTraP2 26.3.1", "known_error": "In our tests on five undoped semimetals at 300 K, it had the wrong sign in two, and missed the measured coefficients by 8 to 79 μV/K, while it gave another, Fe₂VAl, a false gap of about 1 eV. In later tests with the DFT code on ScAs and WSi₂, whose bands overlap by over 1 eV, it had the right signs, and missed their small coefficients by up to 7 μV/K. In our tests on 16 doped crystals with gaps under 1 eV in r²SCAN, it missed 66 measured coefficients by 20 μV/K in the median, and nine in ten by under 70."}, "notes": ["BoltzTraP2 interpolated the bands from 337 k-points that symmetry leaves distinct, and misses further points near the edges by about 2 meV.", "The undoped values hang on the gap, and the coefficient above all on the assumption that electrons and holes have the same relaxation time. At 300 K they hold only for a perfect crystal, since a real one's defects can outnumber so few carriers. At 300 K the coefficient can be tens of μV/K off, since the sums count no state over 18 kT from the Fermi level.", "Each mass is that of one parabolic band with as many holes and the same conductivity or Seebeck coefficient. Those are of the holes alone, and count the undoped crystal's own among them.", "The values without an axis are for grains of all orientations side by side.", "While one sign of carrier conducts, the coefficient depends on how the relaxation time changes with energy, and not on its length. The second set of values has scattering in proportion to the density of states, which in doped crystals missed measurements by more, nearly always falling short, and sometimes had the wrong sign.", "Doping only moves the Fermi level in the static crystal's bands, which is crude at 10²¹ per cm³. Phonon drag and polarons are left out, and whether the crystal can be so doped or so heated isn't calculated."], "caution": "The crystal's structure or ground state is in some doubt; see the notes after the results.", "values": {"net_doping_per_cm3": [1e+18, 1e+19, 1e+20, 1e+21], "seebeck_coefficient_microvolt_per_K": {"300 K": [417, 232, 106, 42], "600 K": [484, 362, 195, 79], "900 K": [157, 336, 256, 109]}, "seebeck_coefficient_with_scattering_by_density_of_states_microvolt_per_K": {"300 K": [333, 148, 35, 28], "600 K": [426, 252, 91, 47], "900 K": [295, 294, 150, 66]}, "seebeck_coefficient_by_axis_microvolt_per_K": {"a": {"300 K": [416, 231, 102, 40], "600 K": [480, 353, 184, 75], "900 K": [146, 324, 244, 105]}, "c": {"300 K": [446, 272, 210, 51], "600 K": [547, 493, 308, 96], "900 K": [246, 430, 336, 128]}}, "conductivity_over_relaxation_time_1e18_per_ohm_m_s": {"300 K": [0.1, 0.98, 8.5, 56], "600 K": [0.096, 0.82, 7.5, 55], "900 K": [0.55, 0.92, 6.7, 54]}, "conductivity_over_relaxation_time_by_axis_1e18_per_ohm_m_s": {"a": {"300 K": [0.15, 1.4, 12, 67], "600 K": [0.14, 1.2, 10, 66], "900 K": [0.74, 1.2, 8.8, 65]}, "c": {"300 K": [0.0086, 0.085, 1.1, 35], "600 K": [0.019, 0.16, 2.0, 33], "900 K": [0.18, 0.3, 2.5, 32]}}, "undoped_seebeck_coefficient_microvolt_per_K": {"300 K": 372, "600 K": 179, "900 K": 116}, "undoped_seebeck_coefficient_with_scattering_by_density_of_states_microvolt_per_K": {"300 K": 882, "600 K": 434, "900 K": 287}, "undoped_seebeck_coefficient_by_axis_microvolt_per_K": {"a": {"300 K": 437, "600 K": 194, "900 K": 106}, "c": {"300 K": -551, "600 K": 16, "900 K": 204}}, "undoped_conductivity_over_relaxation_time_1e18_per_ohm_m_s": {"300 K": 5.5e-05, "600 K": 0.043, "900 K": 0.53}, "undoped_conductivity_over_relaxation_time_by_axis_1e18_per_ohm_m_s": {"a": {"300 K": 7.7e-05, "600 K": 0.059, "900 K": 0.71}, "c": {"300 K": 1.1e-05, "600 K": 0.011, "900 K": 0.17}}, "undoped_carriers_of_each_sign_per_cm3": {"300 K": 380000000000000.0, "600 K": 3.4e+17, "900 K": 4.9e+18}, "fermi_level_below_the_valence_band_top_eV": {"300 K": [-0.05, 0.01, 0.12, 0.32], "600 K": [-0.18, -0.06, 0.08, 0.31], "900 K": [-0.22, -0.16, 0.02, 0.3]}, "conductivity_mass_in_electron_masses": {"300 K": [0.28, 0.29, 0.33, 0.5], "600 K": [0.34, 0.34, 0.38, 0.51], "900 K": [0.4, 0.4, 0.42, 0.52]}, "seebeck_mass_in_electron_masses": {"300 K": [0.55, 0.59, 0.84, 1.4], "600 K": [0.82, 0.84, 0.99, 1.4], "900 K": [1.0, 1.0, 1.1, 1.3]}, "highest_power_factor_over_relaxation_time_1e10_W_per_m_K2_s": {"300 K": 12, "600 K": 38, "900 K": 67}, "doping_at_that_power_factor_per_cm3": {"300 K": 5e+20, "600 K": 5e+20, "900 K": 7e+20}, "seebeck_coefficient_at_that_power_factor_microvolt_per_K": {"300 K": 63, "600 K": 109, "900 K": 134}, "with_a_coefficient_of_at_least_100_microvolt_per_K": {"highest_power_factor_over_relaxation_time_1e10_W_per_m_K2_s": {"300 K": 9.9}, "doping_at_that_power_factor_per_cm3": {"300 K": 1e+20}, "seebeck_coefficient_at_that_power_factor_microvolt_per_K": {"300 K": 101}}, "gap_of_these_bands_eV": 0.57}, "structure": {"cell": {"a": 3.411, "c": 5.74}, "sites": [["Ti", "1a", 0, 0, 0], ["S", "2d", "1/3", "2/3", 0.2448]], "relaxed_in": "r²SCAN+rVV10", "starting_structure": "a calculated one from the Materials Project"}, "ground_state": {"method": "r²SCAN+rVV10", "program": "dft", "energy_above_hull_meV_per_atom": 0, "magnetic_order": "none"}, "notes_on_the_results": {"notes": ["The bands are r²SCAN's, corrected by a fit to HSE06's own levels at 72 k-points. Near the edges the fit misses a point that is left out of it by about 2 meV, on average.", "The bands have a gap of 0.57 eV, against a gap of 0.11 eV in r²SCAN with spin–orbit coupling.", "Within 0.3 eV of their top, the valence bands have maxima at Γ (one valley), at Γ (one valley, 0.07 eV lower) and at Γ (one valley, 0.25 eV lower).", "The undoped crystal's own electrons and holes change the coefficient by 10 μV/K or more up to 10¹⁸ per cm³ at 600 K and up to 10¹⁹ at 900 K, and the second set's often at heavier doping and lower temperature too. Those values hang on the gap, and on giving electrons and holes the same relaxation time.", "The highest power factor is sought among the dopings of 10¹⁷ to 10²¹ per cm³ that give the coefficient the carriers' own sign, and leave the Fermi level within 0.5 eV of the gap. At 300 K its coefficient is under 100 μV/K in size, so the carriers' own conduction of heat would leave a poor thermoelectric.", "The remaining notes are on the crystal's structure and ground state.", "The crystal's relaxation began in space group P-3m1 with 9 atoms in the primitive cell, and ended within 0.03 Å of a smaller cell in that group.", "In r²SCAN+rVV10, a gap as narrow as this crystal's is often half the real one, or less."]}, "run_times": {"this_property": ["r²SCAN single point, 2 runs (3 atoms): 4 s (196 k-points) and 5 s (847 k-points) on 4 vCPUs (AMD EPYC).", "r²SCAN single point with band energies, 3 runs (3 atoms, 450 k-points): from 4 s (bands at 6 k-points) to 6 s (bands at 232 k-points) on 4 vCPUs (AMD EPYC), summing to 15 s.", "r²SCAN+SOC single point with band energies, 4 runs (3 atoms, 375 k-points): from 7 s (bands at 24 k-points) to 12 s (bands at 99 k-points) on 4 vCPUs (AMD EPYC), summing to 36 s.", "r²SCAN+SOC single point with band energies (3 atoms, 375 k-points, bands at 200 k-points): 10 s on 16 vCPUs (AMD EPYC).", "Gaussian-process model of a hybrid's correction to the bands, 3 runs: 1 to 2 s each on 4 vCPUs (AMD EPYC), summing to 4 s.", "HSE06+SOC single point with band energies, 2 runs (3 atoms, 144 k-points, light settings): 25 s (bands at 20 k-points) and 29 s (bands at 28 k-points) on 16 vCPUs (AMD EPYC).", "BoltzTraP2, band interpolation and Boltzmann transport (3 atoms, 6 bands, 337 irreducible k-points): 13 s on 4 vCPUs (AMD EPYC).", "BoltzTraP2, band interpolation and search for valleys (3 atoms, 6 bands, 337 irreducible k-points): 9 s on 4 vCPUs (AMD EPYC).", "Together these used 23 vCPU-minutes."]}}